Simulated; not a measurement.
{"formula": "Mn(OH)Cl", "space_group": "Pnma", "property": "electric field gradients and quadrupole couplings", "method": {"name": "r²SCAN+U+rVV10 (U = 1.7 eV on Mn)", "program": "dft", "known_error": "In our tests on 74 crystals, none a known magnet or with a U, 83 quadrupole couplings lay typically 10% from the measured ones, but small ones can be far off, and in four salts with nearly degenerate d orbitals Fe's Mössbauer splittings were mostly 1.6 to 3 times too large."}, "notes": ["The gradients are for atoms at rest. Vzz is the tensor's principal value of largest size. A coupling is the size of eQVzz/h, for the isotope's tabulated quadrupole moment Q (Stone, IAEA, INDC(NDS)-0833, 2021).", "The gradients are those of the magnetic state, whose order, uneven filling of the orbitals or slight distortion can give a site a gradient or an asymmetry that the structure's symmetry forbids. Where it makes a site's atoms differ, the largest is given. An NQR line leaves out the hyperfine field of that order, which would split it.", "Our tests had no ²H. Where water or a CH₃, NH₃ or NH₄ group turns, a measured coupling is an average, and can be far smaller.", "The remaining notes are on the crystal's structure and ground state.", "In our tests on oxides of divalent Mn or Ni, the gap in r²SCAN with a U was mostly too narrow, by up to 1.8 eV.", "r²SCAN+U+rVV10 can choose the wrong magnetic order, or give one to a crystal that really has none."], "values": {"sites": {"Mn": {"Vzz_1e21_V_per_m2": 3.31, "asymmetry": 0.55, "isotope": "55Mn", "quadrupole_coupling_size_MHz": 26.4, "highest_NQR_line_MHz": 7.53}, "O": {"Vzz_1e21_V_per_m2": 11.0, "asymmetry": 0.11, "isotope": "17O", "quadrupole_coupling_size_MHz": 6.8, "highest_NQR_line_MHz": 2.03}, "H": {"Vzz_1e21_V_per_m2": 4.23, "asymmetry": 0.0, "isotope": "2H", "quadrupole_coupling_size_MHz": 0.293, "highest_NQR_line_MHz": 0.22}, "Cl": {"Vzz_1e21_V_per_m2": 1.21, "asymmetry": 0.67, "Vzz_axis": "at 16° to its shortest bond (to Mn)", "isotope": "35Cl", "quadrupole_coupling_size_MHz": 2.39, "highest_NQR_line_MHz": 1.28}}}, "structure": {"cell": {"a": 6.005, "b": 3.514, "c": 10.655}, "sites": [["Mn", "4c", 0.2246, 0.25, 0.0139], ["O", "4c", 0.4173, 0.25, 0.5929], ["H", "4c", 0.4296, 0.25, 0.6834], ["Cl", "4c", 0.0863, 0.25, 0.3616]], "relaxed_in": "r²SCAN+U+rVV10 (U = 1.7 eV on Mn)", "starting_structure": "a calculated one from the Open Quantum Materials Database"}, "ground_state": {"method": "r²SCAN+U+rVV10", "program": "dft", "energy_above_hull_meV_per_atom": 0, "magnetic_order": "antiferromagnetic"}, "notes_on_the_results": {"notes": ["By Löwdin's projections, Cl's p orbital along the axis of Vzz holds 1.88 electrons, and the two across it 1.89 each on average. These counts move charge from anions to cations, so they compare only between sites with like neighbours, and to about 0.03 electron. In our tests an imbalance of under 0.2 electron followed the gradient poorly."]}, "run_times": {"this_property": ["r²SCAN+U+rVV10 single point with electric field gradients (32 atoms, 100 k-points, spin-polarised): 37 s on 16 vCPUs (AMD EPYC).", "r²SCAN+U+rVV10 single point (32 atoms, 100 k-points, spin-polarised): 42 s on 16 vCPUs (AMD EPYC).", "Together these used 21 vCPU-minutes."]}}